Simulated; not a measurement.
{"formula": "Nb5Cr4Ru", "space_group": "P4/mmm", "property": "Bader charges", "method": {"name": "r²SCAN, with Bader's analysis of the density", "program": "our DFT code", "known_error": "In our tests on over 100 crystals, our DFT code's and VASP's mean charges of an element differed by 0.01 e in the median, and by about 0.3 e at most, in perchlorates, where our DFT code's match a calculation with all the electrons."}, "notes": ["Sites are numbered by element in the order of the structure's list, and are given only where an element's atoms differ by 0.05 e or more.", "A Bader charge is not an oxidation state: in a salt it's usually smaller, and in an alloy it also counts how the atoms share the space.", "Our own script averages the atoms' charges, and gives any maximum of the density on a bond between two like atoms of a non-metal or metalloid to those atoms.", "Electrons between the atoms, as in an electride, count as an atom's unless the density has a maximum there.", "The remaining notes are on the crystal's structure and ground state.", "r²SCAN puts the magnetic metals Cr, Fe and Co too low in energy beside many of their compounds, so one that has been made can seem unstable, most of all where that element is among its competing phases.", "r²SCAN can give a metal moments that are too large, or that the real one lacks, and can choose the wrong order."], "caution": "The crystal's structure or ground state is in some doubt; see the notes after the results.", "values": {"mean_charges_e": {"Nb": 0.51, "Cr": -0.33, "Ru": -1.21}, "charges_of_unlike_sites_e": {"Nb1": 0.33, "Nb2": 0.38, "Nb3": 0.72}, "mean_basin_volumes_Å3": {"Nb": 15.3, "Cr": 13.9, "Ru": 18.6}}, "structure": {"cell": {"a": 3.107, "c": 15.592}, "sites": [["Nb", "1a", 0, 0, 0], ["Nb", "2g", 0, 0, 0.1997], ["Nb", "2g", 0, 0, 0.3953], ["Cr", "2h", 0.5, 0.5, 0.0993], ["Cr", "2h", 0.5, 0.5, 0.2992], ["Ru", "1d", 0.5, 0.5, 0.5]], "relaxed_in": "r²SCAN", "starting_structure": "a guess, made by putting other elements into a known structure and scaling its cell"}, "ground_state": {"method": "r²SCAN", "program": "our DFT code", "energy_above_hull_meV_per_atom": 142, "magnetic_order": "ferromagnetic", "kind_of_order_is_decided_in_this_method": false}, "notes_on_the_results": {"notes": ["The remaining notes are on the crystal's structure and ground state.", "The magnetic order is undecided, since the lowest states are too close to rank with confidence."]}, "run_times": {"this_property": ["Our DFT code, r²SCAN single point with Bader charges (10 atoms, 576 k-points, spin-polarised): 94 s on 4 vCPUs (AMD EPYC)."]}}